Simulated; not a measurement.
{"formula": "Ba2BiCoO5", "space_group": "Cmc2_1", "property": "band gap and magnetic moments under pressure", "method": {"name": "r²SCAN+U (U = 2.3 eV on Co), from cells of slightly less and more volume with the shape and atoms relaxed, at 0 K", "program": "dft", "known_error": "In our tests of r²SCAN on nine mostly stiff crystals without moments, the gap's dE/d ln V was on average 1.0 eV from the measured one and its dE/dP 7 meV per GPa, though a soft crystal's error per GPa can be many times that, and those tests say nothing of a magnet's slopes."}, "notes": ["The slopes leave out spin–orbit coupling, which can change them.", "The remaining notes are on the crystal's structure and ground state.", "In our tests on oxides, the gap in r²SCAN with a U missed measured ones by 0.5 eV on average, and was about as often too wide as too narrow.", "r²SCAN+U can choose the wrong magnetic order, or give one to a crystal that really has none."], "caution": "Some of these results are doubtful; see the notes after them.", "values": {"gap_slope_with_pressure_meV_per_GPa": null, "gap_slope_with_log_volume_eV": null, "least_direct_gap_slope_with_log_volume_eV": null, "log_moment_slope_with_log_volume": null, "hydrostatic_bulk_modulus_GPa": null}, "structure": {"cell": {"a": 3.574, "b": 14.265, "c": 12.275}, "sites": [["Ba", "4a", 0, 0.0817, 0], ["Ba", "4a", 0, 0.1565, 0.3062], ["Bi", "4a", 0, 0.1964, 0.5827], ["Co", "4a", 0, 0.4542, 0.2425], ["O", "4a", 0, 0.0151, 0.6889], ["O", "4a", 0, 0.2625, 0.9626], ["O", "4a", 0, 0.3273, 0.2088], ["O", "4a", 0, 0.334, 0.6371], ["O", "4a", 0, 0.4875, 0.874]], "relaxed_in": "r²SCAN+U (U = 2.3 eV on Co)", "starting_structure": "a calculated one from the Alexandria database"}, "ground_state": {"method": "r²SCAN+U", "program": "dft", "energy_above_hull_meV_per_atom": 76, "band_gap_eV": 1.47, "band_gap_with_spin_orbit_eV": 1.43, "magnetic_order": "antiferromagnetic"}, "notes_on_the_results": {"notes": ["Under pressure the cell has a strain that costs next to nothing, so no slope is given.", "Its elastic constants didn't settle whether the structure is mechanically stable, and these results are for it with its symmetry kept."]}, "run_times": {"this_property": ["r²SCAN+U relaxation in a fixed cell, 5 runs (36 atoms, 60 k-points, spin-polarised): from 2.3 min (4 steps) to 6.5 min (6 steps) on 16 vCPUs (Intel Xeon), summing to 20 min."]}}